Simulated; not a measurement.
{"formula": "Nb12PdAl3", "space_group": "Pmmm", "property": "plasma frequency and Fermi velocity", "method": {"name": "r²SCAN", "program": "The DFT code and BoltzTraP2 26.3.1", "known_error": "In our tests on 28 metals, its plasma frequencies missed the measured ones by 13% in the median and were mostly too high, most of all in the magnets Fe and FeSn, at 1.7 and 2.6 times the measured."}, "notes": ["BoltzTraP2 interpolated the bands from 6156 irreducible k-points. The sums over the Fermi surface are at 300 K, without spin–orbit coupling. The plasma frequency is Drude's, unscreened. All electrons are taken to have one mean free path λ, which isn't calculated. Correlations that make electrons heavier are left out."], "structure": {"cell": {"a": 5.163, "b": 5.192, "c": 10.375}, "sites": [["Nb", "2m", 0, 0.2523, 0], ["Nb", "2n", 0, 0.2449, 0.5], ["Nb", "2s", 0.5, 0, 0.1203], ["Nb", "2s", 0.5, 0, 0.3713], ["Nb", "4x", 0.2484, 0.5, 0.2495], ["Pd", "1f", 0.5, 0.5, 0], ["Al", "1h", 0.5, 0.5, 0.5], ["Al", "2q", 0, 0, 0.2516]], "relaxed_in": "r²SCAN", "starting_structure": "a calculated one from the Alexandria database"}, "values": {"plasma_frequency_eV": 2.83, "rms_fermi_velocity_1e5_m_per_s": 2.08, "resistivity_times_mean_free_path_1e-16_ohm_m2": 14.0, "lowest_plasma_frequency_eV": 2.41, "highest_plasma_frequency_eV": 3.05, "resistivity_times_mean_free_path_along_best_axis_1e-16_ohm_m2": 12.4, "resistivity_times_mean_free_path_along_worst_axis_1e-16_ohm_m2": 18.7}, "ground_state": {"method": "r²SCAN", "program": "dft", "energy_above_hull_meV_per_atom": 30, "magnetic_order": "none"}, "notes_on_the_results": {"notes": ["The plasma frequency is 3.05 eV along a, 2.99 along b and 2.41 along c, with a root mean square of 2.83. On their own k-mesh, these sums have 1.24 states per eV and atom at the Fermi level.", "The resistivity times λ is 12.4 × 10⁻¹⁶ Ω m² along b, 12.5 along a and 18.7 along c, with a harmonic mean of 14.0."]}, "run_times": {"this_property": ["r²SCAN single point with band energies, 19 runs (16 atoms, 180 k-points): from 8 s (bands at 64 k-points) to 1.8 min (bands at 782 k-points) on 16 vCPUs, summing to 12 min.", "BoltzTraP2, band interpolation and Boltzmann transport, 5 runs (16 atoms): from 3 s (12 bands, 64 irreducible k-points) to 31 s (13 bands, 2,347 irreducible k-points) on 4 vCPUs (Intel Xeon), summing to 47 s.", "BoltzTraP2, band interpolation and Boltzmann transport (16 atoms, 13 bands, 6,156 irreducible k-points): 2.0 min on 32 vCPUs (AMD EPYC).", "Together these used 4.4 vCPU-hours."]}}